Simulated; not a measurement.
{"formula": "Sc2Ti2O7", "space_group": "C2/m", "property": "core-level shift in X-ray photoemission", "of": {"line": "Ti 2p", "reference": "titanium, in space group 194"}, "method": {"name": "r²SCAN without spin–orbit coupling, with a core electron taken out of one atom in a supercell of 55 atoms, and the valence electrons relaxed (ΔSCF). Our own script subtracts the reference crystal's result", "program": "VASP 6.6.1, with our DFT code and pydefect 0.10.1 for a charged supercell's images", "known_error": "In our tests on 16 lines of oxides with a gap, 11 shifts were 0.4 to 1.5 eV above the measured ones, by 1.1 on average, and the others, which were Ti's and those of the narrow-gap Bi₂O₂Se, were up to 0.8 below them."}, "notes": ["The hole leaves the supercell charged. The screening part includes a correction of +0.54 eV for its periodic images, with the electrons' permittivity of 4.1 to 4.5 that our DFT code gives in r²SCAN.", "Counted from the valence band's top, as the known error's measurements of such crystals are too, a shift tells as much of that top as of the atom's charge. Counted from the Fermi level, as most spectra are, the line would lie higher by up to that top's real distance from the conduction band. The top is r²SCAN's, whose error differs between kinds of state, so a small shift between two crystals with unlike tops may be the functional's.", "A positive shift is a higher binding energy than the reference's. The initial-state part is from the level's depth in the ground state, and the screening part is positive where the hole is screened less well than in the reference. Satellites, vibrations and surfaces are left out.", "The level's depth is from the crystal's own cell, and the screening part from two runs of the supercell with the same settings, with the hole and without. There the hole's atom is a species of its own, and the others may have softer PAW files.", "The reference was calculated at its measured structure.", "The remaining notes are on the crystal's structure and ground state.", "In a wide-gap oxide of Ti, V, Nb, Ta, Mo or W, the gap in r²SCAN is typically 0 to 15% below the measured edge of absorption, by our tests."], "structure": {"cell": {"a": 6.364, "b": 8.892, "c": 5.171, "beta": 100.38}, "sites": [["Sc", "4g", 0, 0.3126, 0], ["Ti", "4i", 0.2542, 0, 0.395], ["O", "2c", 0, 0, 0.5], ["O", "4i", 0.4318, 0, 0.7315], ["O", "8j", 0.2288, 0.1724, 0.1996]], "relaxed_in": "r²SCAN", "starting_structure": "a calculated one from the Materials Project"}, "values": {"binding_energy_from_the_valence_band_top_eV": 454.61, "binding_energy_shift_eV": 0.81, "initial_state_part_eV": -1.42, "screening_part_eV": 2.23, "counted_from": "the valence band's top", "reference_counted_from": "the Fermi level"}, "ground_state": {"method": "r²SCAN", "program": "our DFT code", "energy_above_hull_meV_per_atom": 10, "magnetic_order": "none"}, "run_times": {"this_property": ["Our DFT code, r²SCAN DFPT permittivity and Born charges with their ground state (11 atoms, 75 k-points, 75-point k-mesh for the density and further k-points of its own for the field's response): 5 s on 16 vCPUs (AMD EPYC).", "pydefect, image-charge correction: 1 s on 4 vCPUs (AMD EPYC).", "Its runs, timed or not, include those on its reference."]}}